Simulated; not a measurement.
{"formula": "Zn2Sn2Sb3P", "space_group": "C2", "property": "effective masses", "method": {"name": "r²SCAN+rVV10 without spin–orbit coupling or phonons, as the bare bands' conductivity masses, averaged over each edge's carriers at 300 K", "program": "The DFT code and BoltzTraP2 26.3.1", "known_error": "In our tests against HSE06 with spin–orbit coupling, r²SCAN's mean masses were 8% off for the electrons of 12 semiconductors and 13% off for the holes of nine, which were mostly too light."}, "notes": ["A carrier's mass is the harmonic mean over directions.", "The distance to the next band is the least at one k-point, among the states within 0.1 eV of the edge.", "Spin–orbit coupling on its heavy atoms can change the masses markedly.", "The remaining notes are on the crystal's structure and ground state.", "The ground state's two gaps alone don't show whether spin–orbit coupling has inverted the bands.", "With spin–orbit coupling a gap in r²SCAN+rVV10 is usually too narrow, unless the bands are inverted, so it needn't be nearer the real one than the gap without."], "caution": "The crystal's structure or ground state is in some doubt; see the notes after the results.", "values": {"electron_mass_mₑ": 0.12, "electron_masses_by_direction_mₑ": {"at 18° from a": 0.096, "along b": 0.12, "at 18° from the normal to the ab plane": 0.16}, "electron_density_of_states_mass_mₑ": 0.14, "effective_density_of_conduction_states_at_300_K_per_cm3": 1.3e+18, "conduction_bottom_at": "Γ", "distance_to_the_next_conduction_band_eV": 0.34, "hole_mass_mₑ": 0.23, "hole_masses_by_direction_mₑ": {"at 18° from a": 0.11, "along b": 0.32, "at 18° from the normal to the ab plane": 1.4}, "hole_density_of_states_mass_mₑ": 0.45, "effective_density_of_valence_states_at_300_K_per_cm3": 7.5e+18, "valence_top_at": "Γ", "distance_to_the_next_valence_band_eV": 0.03}, "structure": {"cell": {"a": 13.664, "b": 6.128, "c": 6.107, "beta": 116.4}, "sites": [["Zn", "4c", 0.1146, 0, 0.8398], ["Sn", "4c", 0.1212, 0.4611, 0.3857], ["Sb", "2a", 0, 0.7526, 0], ["Sb", "4c", 0.2494, 0.7284, 0.7825], ["P", "2b", 0, 0.2132, 0.5]], "relaxed_in": "r²SCAN+rVV10", "starting_structure": "a calculated one from the Open Quantum Materials Database"}, "ground_state": {"method": "r²SCAN+rVV10", "program": "dft", "energy_above_hull_meV_per_atom": 21, "magnetic_order": "none"}, "notes_on_the_results": {"notes": ["The remaining notes are on the crystal's structure and ground state.", "In r²SCAN+rVV10, a gap as narrow as this crystal's is often half the real one, or less."]}, "run_times": {"this_property": ["r²SCAN+rVV10 single point with band energies, 5 runs (8 atoms, 96 k-points): from 15 s (bands at 72 k-points) to 39 s (bands at 288 k-points) on 16 vCPUs (AMD EPYC), summing to 2.4 min.", "BoltzTraP2, band interpolation and Boltzmann transport (8 atoms, 5 bands, 595 irreducible k-points): 6 s on 4 vCPUs (AMD EPYC).", "Together these used 38 vCPU-minutes."]}}